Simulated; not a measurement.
{"material": "amorphous SiO₂/largely crystalline HfO₂ with an oxide layer of 75% Ba and 25% La", "family": "dipole layers between amorphous silica and largely crystalline hafnia", "design": {"dopant": "Ba", "codopant": "La", "share": 25}, "added_cations_1e14_per_cm2": {"Ba": 5.44, "La": 1.81}, "method": "Learned potentials made this structure. NEP89 quenched the two films, and PET-MAD relaxed them, and then, with every mass set to 25 u, melted the middle of the stack at 5000 K, held it at 3200 K for 4.5 ps, cooled it to 1400 K in 9 ps and then to 100 K, and relaxed it. r²SCAN at 500 eV (PAW, Γ point, dipole correction) then relaxed it for up to 12 steps, towards 0.12 eV/Å. Atoms tagged 0 stayed where the potentials put them, and those tagged 2 moved as one body. The undoped stacks' and crystalline oxides' values were calculated beforehand in the DFT code, with the same PAW files. A threshold shift is the vacuum step of a blank, which is the same stack with a layer of HfO₂, less this stack's.", "check_against_measurements": "This method missed its check: for six elements, differences between mean shifts were 0.32 V off, where 0.25 was allowed and predicting no change gives 0.44. That supports a large change's direction, and not its size. The other quantities are unchecked. No measured shift was compared for Ba.", "limits": "There is no silicon channel, gate metal or fixed charge, and the layer was put at the interface by hand. The potentials have no explicit long-range electrostatics. PET-MAD's energies favour large dipoles more than r²SCAN's do, so it probably exaggerates differences between layers. The slab's free faces can set its gap. The melt's height is fixed by an assumed volume for each oxide, which the added thickness mostly repeats.", "note": "This is one small glass. Its step scatters from glass to glass by 0.6 to 1.2 V, depending on the layer, so only the mean of many is a prediction. A state's shares are as the DFT code divides it among the atoms, and another division would give other shares.", "zero_of_the_shifts": "The blank only adds HfO₂ to HfO₂, which should shift nothing, yet its vacuum step lies 0.26 ± 0.05 V from that of the stack with no layer, for an unknown cause. So the zero of these shifts is unsure by about that much, and those from the blank were mostly more negative than the measured ones.", "threshold_shift_of_all_cells_V": {"mean": -1.266, "standard_error": 0.076, "cells": 128, "mean_from_the_stack_with_no_layer": -1.001}, "r2SCAN": {"vacuum_step_hafnia_less_silica_eV": -0.35, "slab_gap_eV": 4.316, "highest_filled_state_shares": {"Si": 0.0, "O": 0.94, "Hf": 0.03, "Ba": 0.02, "La": 0.0}, "lowest_empty_state_shares": {"Si": 0.12, "O": 0.6, "Hf": 0.15, "Ba": 0.08, "La": 0.05}, "threshold_shift_V": -1.178, "largest_force_left_eV_per_angstrom": 0.098, "dopants": {"Ba": {"effective_coordination_number": 5.77, "oxygen_bond_angstrom": 2.695, "share_of_its_oxygens_on_Si": 0.38, "share_of_its_oxygens_on_Hf": 0.66}, "La": {"effective_coordination_number": 4.69, "oxygen_bond_angstrom": 2.404, "share_of_its_oxygens_on_Si": 0.5, "share_of_its_oxygens_on_Hf": 0.6}}, "Si_O_Si_bridges": 43, "oxygens_on_one_Si": 10, "O_O_bonds": 0}, "structure_from_the_learned_potentials": {"cell_angstrom": [10.5, 10.5, 30.0], "elements": "Si O O O O O O O O O Si O Si O O Si Si Si O O O O Si O O O O O Si O O Si O O O Si Si O O O O O O O O Si O Si O O Si Si Si O Si Si Si Si O O Si O O Si O O O Si O O Si O O O Hf Hf Hf O O Hf Hf O O O O Hf O O O Hf O O Hf O O O Hf O O Hf Hf Hf O Hf O O O O Hf O Hf O O O Hf Hf O O O O Hf O Hf O Hf O O O O Hf O O O O O O O Hf O O O O Hf Hf Ba Ba O O O O O Ba O O Ba La O Ba O La Ba", "tags": "10111111100010110000100100100100111111000100100010111111100011001100011121121111111122221112121212122121122122222111212221212212122211211121122211111111111111111", "positions_angstrom": [[7.543, 5.15, 11.028], [1.604, 3.578, 8.85], [9.077, 1.706, 9.664], [1.073, 5.397, 10.654], [7.45, 5.642, 12.556], [8.111, 9.743, 10.092], [8.314, 3.686, 11.116], [5.978, 4.829, 10.543], [5.534, 9.214, 10.5], [5.848, 6.997, 9.212], [1.526, 3.075, 7.316], [8.261, 9.441, 5.585], [9.456, 2.487, 11.004], [1.726, 1.472, 7.251], [9.805, 6.737, 12.212], [0.581, 6.79, 11.238], [8.939, 3.014, 6.231], [4.393, 4.19, 7.258], [9.164, 0.213, 7.708], [5.529, 4.785, 6.2], [3.807, 0.594, 10.992], [5.599, 0.946, 6.414], [9.341, 0.075, 6.091], [10.103, 10.041, 13.8], [7.541, 5.536, 7.77], [2.897, 3.779, 6.653], [3.696, 9.028, 12.595], [0.413, 10.182, 5.829], [8.28, 0.438, 9.029], [1.749, 7.387, 12.206], [4.138, 5.215, 8.491], [7.196, 8.347, 6.217], [3.013, 3.64, 11.236], [7.271, 8.348, 12.207], [0.488, 10.058, 10.84], [0.179, 0.166, 12.379], [1.253, 9.116, 9.692], [3.963, 6.649, 13.449], [1.435, 9.415, 8.069], [3.192, 10.084, 6.181], [8.231, 4.339, 5.528], [9.571, 1.368, 12.187], [5.116, 2.912, 7.954], [6.744, 0.899, 8.744], [8.182, 6.286, 10.035], [7.1, 5.345, 6.21], [7.702, 2.66, 7.255], [7.386, 6.855, 8.713], [2.834, 8.947, 10.084], [7.171, 6.848, 5.53], [1.678, 3.912, 10.425], [4.877, 5.87, 9.813], [3.322, 0.129, 12.542], [0.454, 3.045, 11.096], [4.189, 9.849, 9.961], [8.724, 6.294, 13.376], [6.939, 9.575, 11.25], [1.708, 10.411, 6.812], [7.702, 8.119, 7.747], [9.097, 1.572, 5.44], [4.01, 7.026, 15.062], [4.015, 5.501, 15.677], [4.488, 10.1, 8.41], [6.295, 1.896, 7.552], [0.457, 7.728, 9.903], [1.738, 0.548, 12.781], [5.653, 8.899, 6.235], [4.717, 10.113, 6.8], [10.487, 3.394, 6.742], [6.731, 0.358, 12.202], [3.367, 7.449, 12.196], [3.939, 6.618, 10.893], [4.78, 5.81, 24.56], [1.452, 0.719, 18.585], [2.395, 0.585, 20.397], [6.219, 9.313, 23.034], [5.314, 0.532, 19.348], [10.403, 2.361, 14.998], [9.447, 3.689, 19.888], [8.059, 0.354, 20.555], [10.42, 5.668, 19.26], [7.471, 3.689, 15.978], [6.82, 2.202, 20.897], [3.93, 5.383, 18.273], [2.338, 5.812, 24.509], [0.969, 2.312, 23.028], [10.031, 9.311, 24.56], [5.104, 0.562, 22.742], [1.088, 4.903, 15.741], [7.155, 2.128, 17.212], [7.69, 0.66, 15.685], [10.353, 7.562, 22.746], [9.642, 0.655, 15.566], [5.105, 7.561, 22.747], [8.607, 6.063, 20.04], [10.354, 4.062, 22.744], [0.042, 9.454, 18.982], [2.338, 2.312, 24.502], [6.257, 7.434, 18.656], [8.885, 4.06, 24.137], [6.222, 2.311, 23.038], [7.548, 4.122, 20.36], [10.031, 5.811, 24.56], [7.266, 7.537, 20.278], [1.123, 5.797, 20.845], [5.104, 4.06, 22.746], [2.38, 0.559, 22.546], [5.267, 1.318, 17.512], [0.97, 5.812, 23.034], [2.339, 9.315, 24.507], [3.632, 4.059, 24.134], [7.59, 2.314, 24.516], [7.632, 4.057, 22.553], [1.275, 4.096, 18.484], [0.2, 2.406, 18.992], [9.529, 4.072, 15.928], [7.632, 0.567, 22.553], [3.75, 9.852, 19.221], [7.631, 7.561, 22.552], [4.78, 9.311, 24.558], [3.632, 0.56, 24.132], [7.323, 0.685, 18.772], [6.219, 5.81, 23.036], [9.348, 2.225, 17.352], [3.634, 7.56, 24.135], [7.589, 9.315, 24.507], [6.354, 9.515, 20.806], [2.382, 4.063, 22.548], [4.101, 1.685, 20.332], [8.884, 7.561, 24.136], [10.033, 2.31, 24.557], [10.353, 0.561, 22.742], [4.085, 0.972, 13.653], [1.323, 2.267, 20.8], [4.78, 2.309, 24.56], [10.302, 9.848, 16.943], [8.802, 8.948, 19.936], [2.64, 4.49, 16.892], [7.59, 5.812, 24.509], [9.806, 0.784, 19.874], [9.47, 5.42, 17.373], [2.382, 7.561, 22.552], [0.969, 9.312, 23.032], [8.885, 0.561, 24.136], [3.532, 4.072, 20.379], [3.152, 7.48, 19.977], [9.416, 5.092, 14.206], [0.589, 7.537, 18.592], [8.398, 7.448, 14.45], [2.934, 2.757, 16.2], [6.24, 5.726, 20.922], [3.194, 0.268, 16.36], [5.48, 7.642, 15.439], [1.25, 9.409, 20.722], [5.486, 2.536, 12.026], [6.854, 9.16, 14.222], [2.819, 7.978, 15.554], [0.303, 7.428, 15.727], [6.735, 3.718, 18.582], [6.02, 5.718, 17.179], [1.922, 3.343, 13.746]]}, "structure_after_r2SCAN": {"cell_angstrom": [10.5, 10.5, 30.0], "elements": "Si O O O O O O O O O Si O Si O O Si Si Si O O O O Si O O O O O Si O O Si O O O Si Si O O O O O O O O Si O Si O O Si Si Si O Si Si Si Si O O Si O O Si O O O Si O O Si O O O Hf Hf Hf O O Hf Hf O O O O Hf O O O Hf O O Hf O O O Hf O O Hf Hf Hf O Hf O O O O Hf O Hf O O O Hf Hf O O O O Hf O Hf O Hf O O O O Hf O O O O O O O Hf O O O O Hf Hf Ba Ba O O O O O Ba O O Ba La O Ba O La Ba", "tags": "10111111100010110000100100100100111111000100100010111111100011001100011121121111111122221112121212122121122122222111212221212212122211211121122211111111111111111", "positions_angstrom": [[7.616, 5.137, 11.02], [1.604, 3.578, 8.85], [9.101, 1.685, 9.664], [1.307, 5.364, 10.663], [7.613, 5.506, 12.589], [8.137, 9.703, 10.04], [8.393, 3.668, 11.042], [6.037, 4.838, 10.55], [5.589, 9.167, 10.497], [5.848, 6.997, 9.212], [1.526, 3.075, 7.316], [8.261, 9.441, 5.585], [9.538, 2.47, 10.991], [1.726, 1.472, 7.251], [9.924, 6.584, 12.133], [0.739, 6.721, 11.24], [8.939, 3.014, 6.231], [4.393, 4.19, 7.258], [9.164, 0.213, 7.708], [5.529, 4.785, 6.2], [3.873, 0.56, 10.925], [5.599, 0.946, 6.414], [9.341, 0.075, 6.091], [10.236, 9.883, 13.666], [7.541, 5.536, 7.77], [2.897, 3.779, 6.653], [3.744, 9.019, 12.566], [0.413, 10.182, 5.829], [8.28, 0.438, 9.029], [1.851, 7.33, 12.272], [4.138, 5.215, 8.491], [7.196, 8.347, 6.217], [3.167, 3.517, 11.104], [7.396, 8.224, 12.128], [0.532, 10.042, 10.758], [0.263, 0.127, 12.301], [1.311, 9.072, 9.672], [4.204, 6.654, 13.389], [1.435, 9.415, 8.069], [3.192, 10.084, 6.181], [8.231, 4.339, 5.528], [9.654, 1.331, 12.155], [5.116, 2.912, 7.954], [6.744, 0.899, 8.744], [8.205, 6.291, 10.02], [7.1, 5.345, 6.21], [7.702, 2.66, 7.255], [7.386, 6.855, 8.713], [2.887, 8.894, 10.06], [7.171, 6.848, 5.53], [1.786, 3.853, 10.413], [4.906, 5.847, 9.815], [3.397, 0.111, 12.467], [0.537, 3.029, 11.087], [4.243, 9.788, 9.949], [8.969, 6.048, 13.354], [7.012, 9.478, 11.236], [1.708, 10.411, 6.812], [7.702, 8.119, 7.747], [9.097, 1.572, 5.44], [4.386, 6.943, 15.007], [4.499, 5.384, 15.52], [4.488, 10.1, 8.41], [6.295, 1.896, 7.552], [0.571, 7.663, 9.92], [1.821, 0.514, 12.676], [5.653, 8.899, 6.235], [4.717, 10.113, 6.8], [10.487, 3.394, 6.742], [6.865, 0.247, 12.209], [3.473, 7.43, 12.205], [3.962, 6.598, 10.876], [5.463, 5.463, 24.346], [2.064, 0.407, 18.373], [3.018, 0.23, 20.181], [6.902, 8.966, 22.82], [5.902, 0.076, 19.102], [10.882, 2.115, 14.834], [10.061, 3.367, 19.676], [8.658, 0.046, 20.33], [11.029, 5.346, 19.085], [7.963, 3.462, 15.861], [7.495, 1.883, 20.705], [4.518, 5.084, 18.096], [3.021, 5.465, 24.295], [1.651, 1.966, 22.815], [10.714, 8.965, 24.346], [5.787, 0.216, 22.529], [1.56, 4.67, 15.588], [7.647, 1.879, 17.094], [8.166, 0.456, 15.584], [11.036, 7.216, 22.532], [10.111, 0.455, 15.516], [5.788, 7.214, 22.533], [9.26, 5.737, 19.933], [11.037, 3.716, 22.53], [0.647, 9.118, 18.792], [3.021, 1.966, 24.288], [6.972, 7.123, 18.406], [9.567, 3.714, 23.924], [6.904, 1.965, 22.825], [8.177, 3.817, 20.176], [10.714, 5.465, 24.346], [7.91, 7.204, 20.07], [1.778, 5.462, 20.628], [5.787, 3.714, 22.532], [3.063, 0.213, 22.333], [5.801, 1.003, 17.327], [1.652, 5.466, 22.82], [3.021, 8.969, 24.293], [4.315, 3.713, 23.921], [8.272, 1.968, 24.302], [8.315, 3.711, 22.339], [1.851, 3.798, 18.289], [0.819, 2.086, 18.814], [10.018, 3.809, 15.788], [8.315, 0.22, 22.34], [4.308, 9.459, 18.953], [8.314, 7.215, 22.338], [5.462, 8.964, 24.344], [4.315, 0.213, 23.918], [7.901, 0.374, 18.551], [6.901, 5.464, 22.822], [9.882, 1.955, 17.182], [4.316, 7.214, 23.922], [8.272, 8.968, 24.293], [6.976, 9.165, 20.585], [3.065, 3.717, 22.334], [4.766, 1.251, 20.135], [9.566, 7.214, 23.922], [10.715, 1.964, 24.344], [11.036, 0.214, 22.528], [4.171, 0.993, 13.532], [1.972, 1.929, 20.575], [5.462, 1.962, 24.347], [10.828, 9.574, 16.784], [9.416, 8.626, 19.711], [3.166, 4.291, 16.721], [8.272, 5.466, 24.295], [10.41, 0.465, 19.662], [9.973, 5.145, 17.234], [3.064, 7.215, 22.338], [1.652, 8.965, 22.818], [9.567, 0.215, 23.923], [4.242, 3.675, 20.152], [3.733, 7.104, 19.774], [9.768, 4.843, 14.072], [1.186, 7.205, 18.383], [8.685, 7.168, 14.466], [3.511, 2.585, 16.033], [6.864, 5.411, 20.709], [3.672, 0.017, 16.195], [5.82, 7.633, 15.353], [1.874, 9.069, 20.514], [5.643, 2.416, 11.84], [7.319, 9.03, 14.205], [3.177, 7.821, 15.585], [0.697, 7.158, 15.584], [7.258, 3.448, 18.443], [6.579, 5.449, 16.948], [2.336, 3.17, 13.628]]}, "run_times": ["melt and quench of 2 cells with the learned potential PET-MAD, 64 runs (161 atoms): 2,527 to 5,559 s each on 4 vCPUs (AMD EPYC, Intel Xeon).", "r²SCAN relaxation, 128 runs (161 atoms): 138 to 1,475 s each on 16 vCPUs (AMD EPYC, Intel Xeon).", "HSE06 single point, 4 runs (161 atoms): 414 to 770 s each on 16 vCPUs (AMD EPYC, Intel Xeon)."]}